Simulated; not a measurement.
{"formula": "HfTiFe4", "space_group": "P-3m1", "property": "plasma frequency and Fermi velocity", "method": {"name": "r²SCAN", "program": "The DFT code and BoltzTraP2 26.3.1", "known_error": "In our tests on 28 metals, its plasma frequencies missed the measured ones by 13% in the median and were mostly too high, most of all in the magnets Fe and FeSn, at 1.7 and 2.6 times the measured."}, "notes": ["BoltzTraP2 interpolated the bands from 1103 irreducible k-points. The sums over the Fermi surface are at 300 K, without spin–orbit coupling. The plasma frequency is Drude's, unscreened. All electrons are taken to have one mean free path λ, which isn't calculated. Correlations that make electrons heavier are left out.", "These are the figures of the magnetic order that is given, and can change much with that order.", "The remaining notes are on the crystal's structure and ground state.", "r²SCAN puts the magnetic metals Cr, Fe and Co too low in energy beside many of their compounds, so one that has been made can seem unstable, most of all where that element is among its competing phases.", "r²SCAN can give a metal moments that are too large, or that the real one lacks, and can choose the wrong order."], "values": {"plasma_frequency_eV": 3.02, "rms_fermi_velocity_1e5_m_per_s": 3.09, "resistivity_times_mean_free_path_1e-16_ohm_m2": 17.7, "lowest_plasma_frequency_eV": 2.74, "highest_plasma_frequency_eV": 3.51, "resistivity_times_mean_free_path_along_best_axis_1e-16_ohm_m2": 12.5, "resistivity_times_mean_free_path_along_worst_axis_1e-16_ohm_m2": 22.5, "spin_polarisation_of_current_percent": 22}, "structure": {"cell": {"a": 4.92, "c": 7.974}, "sites": [["Hf", "2d", "1/3", "2/3", 0.0668], ["Ti", "2d", "1/3", "2/3", 0.445], ["Fe", "1a", 0, 0, 0], ["Fe", "1b", 0, 0, 0.5], ["Fe", "6i", 0.1683, 0.8317, 0.746]], "relaxed_in": "r²SCAN", "starting_structure": "a calculated one from the Materials Project"}, "ground_state": {"method": "r²SCAN", "program": "dft", "energy_above_hull_meV_per_atom": 15, "magnetic_order": "ferrimagnetic"}, "notes_on_the_results": {"notes": ["The plasma frequency is 2.74 eV in the ab plane and 3.51 along c, with a root mean square of 3.02.", "The resistivity times λ is 22.5 × 10⁻¹⁶ Ω m² in the ab plane and 12.5 along c, with a harmonic mean of 17.7.", "The mean plasma frequency is 2.35 eV for the majority spin and 1.89 eV for the minority spin, which add in squares. In these sums the two spins have 0.24 and 0.27 states per eV and atom, with root-mean-square velocities of 3.50 and 2.66 × 10⁵ m/s. With one relaxation time, the current's spin polarisation is 22%, in favour of the majority spin.", "The remaining notes are on the crystal's structure and ground state.", "The crystal lies 15 meV per atom above another structure of this formula, one built by analogy with a form of HfZrFe₄, in space group F-43m."]}, "run_times": {"this_property": ["r²SCAN single point with band energies, 9 runs (12 atoms, 700 k-points, spin-polarised): from 26 s (bands at 54 k-points) to 89 s (bands at 320 k-points) on 16 vCPUs, summing to 8.7 min.", "BoltzTraP2, band interpolation and Boltzmann transport, 4 runs (12 atoms, 15 bands): from 5 s (54 irreducible k-points) to 16 s (1,103 irreducible k-points) on 4 vCPUs (AMD EPYC), summing to 32 s.", "Together these used 2.3 vCPU-hours."]}}